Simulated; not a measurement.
{"formula": "In2SnSe5", "space_group": "P1", "property": "relaxed structure and formation energy", "method": {"name": "r²SCAN+rVV10", "program": "dft"}, "notes": ["A learned potential took the relaxation's first steps, and DFT finished it. No distortion of lower symmetry was looked for, except any that an order of spins or orbitals brings, so the crystal may be unstable against one.", "The values with spin–orbit coupling rest on a further run, with no atom moved. All the others leave it out.", "The hull is built from a list of measured and predicted phases of these elements, in the same method. Most of those were relaxed by a learned potential and then loosely by DFT, which in a few left the potential's cell as it was.", "A label such as In1 counts that element's sites, in the structure's order.", "The formation energy is relative to fcc In, grey Sn and trigonal Se.", "Our list of phases has no other structure of this formula, so none was compared.", "The gap in r²SCAN+rVV10 is typically 20 to 30% too narrow, by our tests."], "values": {"formation_energy_eV_per_atom": -0.475, "energy_above_hull_meV_per_atom": 112, "cohesive_energy_eV_per_atom": 3.26, "band_gap_eV": 1.25, "gap_is_direct": true, "least_direct_gap_eV": 1.25, "density_g_per_cm3": 4.83, "volume_Å3_per_atom": 31.96, "magnetic_order": "none", "formation_energy_with_spin_orbit_eV_per_atom": -0.474, "band_gap_with_spin_orbit_eV": 1.2, "least_direct_gap_with_spin_orbit_eV": 1.2, "dimensions_of_bonding": 3, "is_polar": true, "nearest_neighbours_Å": {"In–Se": 2.49, "Sn–Se": 2.49}, "neighbours": {"In1 and In2": "4 Se at 2.49 to 2.72 Å [InSe₄, with angles of 84 to 126°]", "Sn": "4 Se at 2.49 to 2.65 Å [SnSe₄, with angles of 87 to 123°]", "Se1 and Se3": "1 Sn at 2.62 to 2.65 Å and 2 In at 2.65 to 2.72 Å", "Se2 and Se5": "1 Sn at 2.49 to 2.52 Å and 1 In at 2.57 to 2.60 Å (Sn–Se–In 104 to 105°)", "Se4": "2 In at 2.49 and 2.53 Å (105° apart)"}, "shortest_distances_of_other_pairs_Å": {"In–Sn": 3.48, "In–In": 3.98}, "lowest_mixture_of_other_formulas": [{"formula": "In2Se3", "space_group": "I4_1/amd", "share_of_atoms": 0.625, "formation_energy_eV_per_atom": -0.674, "structure_is_by_analogy": true}, {"formula": "SnSe2", "space_group": "P-3m1", "share_of_atoms": 0.375, "formation_energy_eV_per_atom": -0.443, "structure_is_from": "the Materials Project"}], "energy_above_that_mixture_meV_per_atom": 112}, "structure": {"cell": {"a": 6.569, "b": 6.496, "c": 6.997, "alpha": 70.4, "beta": 70.43, "gamma": 69.76}, "sites": [["In", "1a", 0, 0, 0], ["In", "1a", 0.4419, 0.3858, 0.8248], ["Sn", "1a", 1.0078, 0.5874, 0.5747], ["Se", "1a", 0.0105, 0.6144, 0.9385], ["Se", "1a", 0.2162, 0.8541, 0.2907], ["Se", "1a", 0.2765, 0.1749, 0.6564], ["Se", "1a", 0.6005, 0.213, 0.1382], ["Se", "1a", 0.6604, 0.6114, 0.4888]], "relaxed_in": "r²SCAN+rVV10", "before_relaxation": {"source": "a calculated one from the Alexandria database", "space_group": "P1", "cell": {"a": 6.669, "b": 6.775, "c": 7.11, "alpha": 69.44, "beta": 72.04, "gamma": 71.55}, "sites": [["In", "1a", 0, 0, 0], ["In", "1a", 0.4378, 0.3965, 0.8294], ["Sn", "1a", 0.9944, 0.6044, 0.5871], ["Se", "1a", 0.0218, 0.6175, 0.9459], ["Se", "1a", 0.2091, 0.8611, 0.3003], ["Se", "1a", 0.2532, 0.2059, 0.6599], ["Se", "1a", 0.6041, 0.1813, 0.1379], ["Se", "1a", 0.6374, 0.647, 0.5056]]}}, "notes_on_the_results": {"notes": ["Through its 4 Se, In1 shares corners with 3 In (In–Se–In 99 to 108°) and 3 Sn. Through its 4 Se, In2 shares an edge with 1 Sn, and corners with 3 In (In–Se–In 99 to 108°) and 1 Sn. Through its 4 Se, Sn shares an edge with 1 In, and corners with 4 In.", "No moments survive from a start with parallel spins.", "The band gap is direct, at Γ."], "on_the_method": {"known_error": "On compounds with a large volume per atom in our tests, it missed measured formation enthalpies by 0.06 eV per atom and volumes by 1.7% on average. Its competing phases and elements may have used any of our builds. Put on one zero, their energies agreed within 0.13 meV per atom in nine of ten, but about one magnetic run in fifty ended in another state."}}, "run_times": {"relaxation_and_ground_state": ["The learned potential PET-MAD, first guess at the structure, which DFT may not use (8 atoms): 13 s on 4 vCPUs (Intel Xeon).", "r²SCAN+rVV10 single point, 2 runs (8 atoms): 10 s (3×3×3 k-mesh) and 18 s (36 k-points, spin-polarised) on 4 vCPUs (AMD EPYC).", "r²SCAN+rVV10 single point (8 atoms, 175 k-points): 11 s on 16 vCPUs (AMD EPYC).", "r²SCAN+rVV10 relaxation (8 atoms, 36 k-points, 9 steps): 13 s on 16 vCPUs (AMD EPYC).", "r²SCAN+rVV10 single point with band energies (8 atoms, 36 k-points, bands at 154 k-points): 14 s on 16 vCPUs (AMD EPYC).", "r²SCAN+rVV10 single point with band energies (8 atoms, 36 k-points, bands at 7 k-points): 15 s on 4 vCPUs (AMD EPYC).", "r²SCAN+rVV10+SOC single point with band energies (8 atoms, 3×3×3 k-mesh, bands at 13 k-points): 13 s on 16 vCPUs (AMD EPYC).", "Together these used 17 vCPU-minutes."]}}